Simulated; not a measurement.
{"step": "Rh(cod)(Cp)* → Rh(cyclo[CH2CH2CHCHCH2CHCHCH])(Cp)* + H*", "covered_by": "NH*, 6 in the cell, or 3.8 a nm²", "abbreviations": {"cod": "1,5-cyclooctadiene, C8H12", "Cp": "cyclopentadienyl, C5H5"}, "face": "Rh(111)", "about": "Part of a network of reactions for the thermal atomic layer deposition of Rh on itself. The slab was cut from the crystal at rev-vdW-DF2's lattice (a = 3.811 Å), and is 6.6 Å thick, with its lowest 50% of atoms held. In rev-vdW-DF2's tests of this slab with Cl, CO and an adatom, a finer k-mesh than the energies' moved an energy of adsorption by up to 0.01 eV (0.6%), a wider cell (where the site was the same) by 0.04 eV (2.1%), and more held layers by 0.06 eV (3.0%), where the percentages are of those energies' mean size. The clean slab has no moment in rev-vdW-DF2, but r²SCAN+rVV10 has a magnetic state that is 3 meV an atom lower, which isn't used.", "method": "Plane-wave PAW DFT in our DFT code. rev-vdW-DF2 made the structures and vibrations, from starts that learned potentials proposed, and r²SCAN+rVV10, optB88-vdW and RPBE are single points on those structures. optB88-vdW is close kin to rev-vdW-DF2, so their agreement shows little. RPBE has no dispersion, so it binds large fragments too weakly, to the slab and to each other. A star marks what is adsorbed. Energies are electronic, with no zero-point energy unless they say so. PET-MAD ran with D3 dispersion. The slab is Rh100, with its lowest 50 atoms held, in a cell of 1.57 nm² by 27.5 Å, with a dipole correction. Its k-mesh is 2×2 shifted for structures and 3×3 for energies, which are extrapolated from a Gaussian smearing of 0.2 eV. Each energy had a search for lower electronic states. rev-vdW-DF2's also tested for a magnet, and the other methods have spin only where it found one. In a bond or a structure the slab's atoms are marked (s) and the layer's (l), and z is from the slab's highest atom under the layer alone. Atoms count as bonded within 1.22 times the sum of their covalent radii plus 0.1 Å, and hollows of different stacking aren't told apart. Wavenumbers are with the slab held still, so by the reduced mass the stretch of a bond to one of its atoms is too low, by up to about half where that atom is much the lighter. The layer is held still too, so the stretch of a heavy atom's bond to one of its light atoms can be several times too low. The layer's copies are spectators, and whatever the equation names is added to them. Every structure has that same count, which stay whole on the slab but are arranged anew, and its energy is taken against the layer alone, as its own search arranged it, which needn't be the lowest way. What is added can squeeze the spectators into the rest of a small cell, which can cost more than on a wide face at this coverage. Only a metal atom that is added, bare or in a complex, may bond to spectators, and not if one of its ligands is their like. Any other bond to one counts as another species, and so as another step. Whether such a layer would form, or last at a process's temperature, isn't tested here. Each reactant and product is at its lowest found, in a cell of its own with the whole layer. But Rh(cod)(Cp)* was sought by landing the free molecule, so a lower form may lie behind a barrier. A path may pass through such a form, and the values still count from the given one.", "the_layer_alone_in_rev-vdW-DF2": {"copies_by_their_bonds": {"N to 3 Rh": 6}}, "search": "The learned potential PET-MAD began 18 scans and 40 guesses with the bonds half made, tried tops in 64 further arrangements of the spectators, and refined the lowest. DFT tried 3 of its lowest paths, and a lower one may exist. Moves between sites, of the spectators too, are taken to be faster than the step.", "known_errors": ["Against 15 barriers of small molecules on Ru, Rh, Ir and NiAl, derived from measurements (three are those of functionals that match molecular beams, one of them RPBE), the mean absolute error was 0.41 eV (46% of the mean size) in rev-vdW-DF2, 0.50 (55%) in r²SCAN+rVV10, 0.35 (39%) in optB88-vdW and 0.16 (18%) in RPBE. On average rev-vdW-DF2 put the 7 from the gas 0.56 eV (77%) too low, the 5 splittings on the surface 0.29 eV (31%) too low and the 3 recombinations 0.28 eV (22%) too high. In rev-vdW-DF2, 29 differences between them of over 0.2 eV (0.87 on average) were 58% off, and 86% had the right sign. So rev-vdW-DF2 missed our pass mark (0.2 eV and 25%, with differences under 50% off and 85% right in sign). RPBE met it. Trends between faces are barely tested. No measured case had a halogen, a precursor or a large ligand, or was on Mo or a silicide.", "In all 26 whole reactions that were checked against tabulated enthalpies (of metal halides, carbonyls and RuO₄), all four methods put the way from the gaseous precursor to the film too far uphill, by a mean 1.6 to 1.9 eV a molecule (47% to 57% of the mean size). Their spread doesn't show this error, and how it's shared among the steps is unknown.", "That check is of clean faces. Among spectators only two values were checked, water's binding among O on Ru and CO's barrier to burning among O on Rh (with 0.44 of a layer, against the measured 0.5), and the mean absolute error was 0.18 eV (20% of the mean size) in rev-vdW-DF2, 0.33 (37%) in r²SCAN+rVV10, 0.18 (21%) in optB88-vdW and 0.27 (30%) in RPBE. These are too few for a pass.", "A lower arrangement may exist. A fragment that is no step's reactant has seldom had such a start.", "Of 161 random states and tops on covered faces, a search twice as long from another seed found one lower by over 0.1 eV for 29 (18%), by 1.12 eV at most, and only a higher one for 25. It found one for 1 of the 2 that had none.", "In 14 random cases with no spin in the narrower cells, VASP's r²SCAN+rVV10 gave the saddles' heights over their two ends within 0.008 eV of this program's on average (1.0% of their mean size), and 0.04 eV at worst."], "outcome": "The top is a saddle that was converged on DFT's forces, with a negative curvature along its mode. DFT relaxations from its two sides gave the structures before and after it. Those could stop at 0.05 eV/Å, so either may be a shelf and no true minimum.", "top_above_the_reactants_eV": {"covered": {"rev-vdW-DF2": 0.66, "r²SCAN+rVV10": 0.55, "optB88-vdW": 0.77, "RPBE": 1.13, "range": "0.58 eV, 75% of their mean size (0.22 eV without RPBE)"}, "clean": {"rev-vdW-DF2": 0.83, "r²SCAN+rVV10": 0.88, "optB88-vdW": 0.77, "RPBE": 0.9}}, "top_above_the_free_molecule_eV": {"covered": {"rev-vdW-DF2": -0.34, "r²SCAN+rVV10": -0.68, "optB88-vdW": -0.42, "RPBE": 1.42, "range": "2.10 eV, 294% of their mean size (0.34 eV without RPBE)", "signs": "differ, but only by RPBE's"}, "clean": {"rev-vdW-DF2": -0.71, "r²SCAN+rVV10": -1.05, "optB88-vdW": -0.73, "RPBE": 1.08}}, "rise_of_the_top_from_the_clean_face_eV": {"rev-vdW-DF2": 0.37, "r²SCAN+rVV10": 0.37, "optB88-vdW": 0.31, "RPBE": 0.34, "range": "0.06 eV, 17% of their mean size (0.06 eV without RPBE)", "signs": "agree"}, "rates": {"about": "By transition-state theory, at kT/h over the highest in free energy of the top and the two sides, with no tunnelling, diffusion or count of equivalent paths. Where two fragments meet, a constant is per site, and is to be multiplied by both coverages. The adsorbate's atoms vibrate harmonically on a rigid slab, with imaginary modes and those under 50 cm⁻¹ raised to that, which understates the entropy of what is loosely bound. They leave out the layer's own vibrations and the entropy of its arrangements. The products apart have no energy here, so no rise to them is counted.", "°C": [200, 300, 400], "forward": {"rev-vdW-DF2_zero_point_change_to_the_top_eV": -0.2, "rev-vdW-DF2_prefactor_over_the_top_at_300_°C_per_s": "7.8e+12", "log10_rate_constant_per_s": {"rev-vdW-DF2": [7.8, 8.8, 9.5], "r²SCAN+rVV10": [9.1, 9.8, 10.4], "optB88-vdW": [6.7, 7.9, 8.7], "RPBE": [2.8, 4.7, 6.0], "range": [6.3, 5.1, 4.4], "range_without_RPBE": [2.4, 1.9, 1.7]}}, "from_the_gas": {"about": "Of an ideal gas that is trapped at every collision, and then either leaves or takes this step, on 15 sites a nm². It assumes a free way to where the path begins, which may be a ready hole in the layer, so the real chance may be orders of magnitude lower.", "collisions_per_site_and_s_at_10_Pa": [4900.0, 4400.0, 4100.0], "log10_chance_per_collision_if_the_way_in_is_free": {"rev-vdW-DF2": [-0.2, -0.7, -1.1], "r²SCAN+rVV10": [0.0, 0.0, 0.0], "optB88-vdW": [0.0, -0.2, -0.6], "RPBE": [-18.6, -16.1, -14.2], "range": [18.6, 16.1, 14.2], "range_without_RPBE": [0.2, 0.7, 1.1]}}}, "in_rev-vdW-DF2": {"apart": {"Rh(cod)(Cp)*": "no bond to the slab"}, "along_the_path": {"before": {"eV_against_the_top_on_the_structures_mesh": -0.58, "parting_C6–H8_Å": 1.11, "bonded": "no bond to the slab"}, "top": {"eV_against_the_top_on_the_structures_mesh": 0.0, "parting_C6–H8_Å": 1.54, "bonded": "C to 1 Rh; H to 1 Rh"}, "after": {"eV_against_the_top_on_the_structures_mesh": -0.5, "parting_C6–H8_Å": 2.49, "bonded": "C to 1 Rh; H to 3 Rh"}}, "at_the_top": {"bonds_to_the_slab_Å": {"C6–Rh(s)": [2.3], "H8–Rh(s)": [1.66]}, "own_bonds_Å": {"Rh1–C2": 2.13, "Rh1–C4": 2.11, "C2–C4": 1.44, "C4–C6": 1.48, "C6–C9": 1.54, "Rh1–C12": 2.15, "C9–C12": 1.52, "Rh1–C14": 2.12, "C12–C14": 1.43, "C14–C16": 1.52, "C2–C19": 1.52, "C16–C19": 1.54, "Rh1–C22": 2.3, "Rh1–C24": 2.22, "C22–C24": 1.44, "Rh1–C26": 2.25, "C24–C26": 1.43, "Rh1–C28": 2.23, "C26–C28": 1.43, "Rh1–C30": 2.31, "C22–C30": 1.41, "C28–C30": 1.44}, "bader_charge_e": 0.01, "bader_charges_e": {"Rh1": 0.49, "C2": -0.1, "C4": -0.13, "C6": -0.08, "C9": 0.06, "C12": -0.1, "C14": -0.08, "C16": 0.06, "C19": 0.04, "C22": -0.09, "C24": -0.11, "C26": -0.09, "C28": -0.11, "C30": -0.09}, "work_function_eV": {"the_layer_alone": 4.21, "with_it": 3.76}, "wavenumbers_cm-1": "864i 25 31 45 50 54 62 105 129 152 184 239 252 292 312 314 328 346 361 389 406 481 491 563 571 583 604 677 689 755 767 771 798 806 810 813 828 855 858 861 872 888 897 920 938 966 979 988 1001 1006 1036 1042 1059 1085 1101 1123 1156 1180 1193 1217 1243 1256 1273 1294 1306 1329 1337 1340 1343 1390 1394 1418 1421 1423 1435 1455 1730 2803 2875 2884 2931 2946 2957 2969 2986 3001 3007 3032 3102 3114 3130 3146 3156", "to_the_nearest_spectators_Å": ["H7–N(l) 2.64", "H25–H(l) 2.90", "H3–N(l) 3.25"], "structure_Å": "Rh1 0.00 0.00 4.47; C2 -0.80 1.17 2.87; H3 -1.78 0.75 2.60; C4 0.35 0.44 2.43; H5 0.16 -0.53 1.92; C6 1.73 0.95 2.28; H7 2.43 0.11 2.25; H8 1.79 2.08 1.23; C9 2.16 1.93 3.39; H10 1.84 2.96 3.18; H11 3.26 1.95 3.43; C12 1.58 1.44 4.71; H13 2.32 1.02 5.41; C14 0.36 1.93 5.27; H15 0.28 1.89 6.36; C16 -0.51 2.98 4.61; H17 -1.46 3.01 5.16; H18 -0.06 3.99 4.72; C19 -0.79 2.67 3.14; H20 -1.77 3.10 2.84; H21 -0.06 3.16 2.47; C22 0.03 -2.29 4.33; H23 0.48 -2.81 3.48; C24 -1.32 -1.78 4.35; H25 -2.05 -1.90 3.55; C26 -1.55 -1.16 5.62; H27 -2.48 -0.73 5.97; C28 -0.30 -1.20 6.33; H29 -0.13 -0.80 7.32; C30 0.65 -1.93 5.54; H31 1.68 -2.15 5.82; Rh(s) 2.02 1.00 0.00; N(l) 4.75 -0.56 1.16; H(l) -1.98 -4.47 2.22; N(l) -4.65 0.19 1.20"}}, "notes": ["Rh(cod)(Cp)* is bound differently on the clean face (C to 1 Rh (×5)), so the two faces' values are of unlike states.", "In RPBE the reactant lies above the free molecule at this structure, so barriers and rates from that state mean little there."], "doubts": ["The barrier to getting through the layer from the gas has no estimate here, and may be what limits this step."], "run_times": ["a search for a fragment's layers with the learned potential PET-MAD (162 atoms): 2,649 s on 16 vCPUs (AMD EPYC).", "anneals by molecular dynamics, and relaxations with a learned potential, and not DFT (112 atoms): 134 s on one shared H100.", "relaxations with a learned potential, and not DFT (112 atoms): 1 s on one shared H100.", "rev-vdW-DF2 relaxation of a slab in our DFT code, 4 runs (112 atoms): 78 to 91 s each on 16 vCPUs (AMD EPYC).", "rev-vdW-DF2 single point on a slab in our DFT code, with a search for lower electronic states, 4 runs (112 to 143 atoms): 47 to 2,286 s each on 16 vCPUs (AMD EPYC).", "a search for a fragment's poses with the learned potential PET-MAD (131 atoms): 1,422 s on 16 vCPUs (AMD EPYC).", "a search for a step's saddles with the learned potential PET-MAD, 2 runs (131 to 143 atoms): 3,098 to 4,171 s each on 16 vCPUs (AMD EPYC, Intel Xeon).", "a search for a fragment's poses among spectators with the learned potential PET-MAD (143 atoms): 599 s on 16 vCPUs (Intel Xeon).", "rev-vdW-DF2 search for a saddle and its ends in our DFT code, with the learned potential PET-MAD choosing the steps (143 atoms): 3,317 s on 16 vCPUs (Intel Xeon).", "r²SCAN+rVV10 single point on a slab in our DFT code, with a search for lower electronic states, 2 runs (112 to 143 atoms): 288 to 574 s each on 16 vCPUs (AMD EPYC).", "optB88-vdW single point on a slab in our DFT code, with a search for lower electronic states, 2 runs (112 to 143 atoms): 104 to 145 s each on 16 vCPUs (AMD EPYC).", "RPBE single point on a slab in our DFT code, with a search for lower electronic states, 2 runs (112 to 143 atoms): 91 to 121 s each on 16 vCPUs (AMD EPYC).", "rev-vdW-DF2 force constants of an adsorbate by finite differences in our DFT code, 6 runs (143 atoms): 1,169 to 2,360 s each on 16 vCPUs (AMD EPYC, Intel Xeon)."]}